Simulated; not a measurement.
{"material": "amorphous Fe₇₄P₂₁Ga₅", "nominal_atomic_percent": {"Fe": 74.0, "Ga": 5.0, "P": 21.0}, "how_its_cells_were_made": "The learned potential PET-OMat-S 1.0 cooled 4 melts of about 100 atoms (starting temperature 1500 to 1600 K) at 16 to 18 K/ps, with its pressure corrected to DFT's, to 45% of their starting temperature, and then to 300 K in a few ps. VASP, in r²SCAN at one k-point, with collinear spin from a ferromagnetic start, then relaxed each glass's atoms and volume at 0 K. So fast a quench leaves more disorder than a real glass has, and the composition may really crystallise or unmix.", "cell": "Number 2 of 4. One cell's values scatter about the glass's.", "atoms_in_the_cell": {"Fe": 74, "Ga": 5, "P": 21}, "structure": {"method": "A learned potential's quench, relaxed in r²SCAN by VASP.", "cubic_cell_side_angstrom": 10.615, "positions_angstrom": {"Fe": [[4.69, 0.09, 6.95], [9.89, 0.76, 1.23], [4.95, 6.69, 9.38], [8.88, 9.12, 1.75], [10.45, 10.25, 3.34], [0.96, 9.16, 5.41], [2.89, 2.21, 6.55], [1.1, 8.43, 9.32], [9.9, 7.28, 0.54], [7.38, 8.12, 10.38], [0.79, 4.85, 6.91], [1.03, 9.09, 1.32], [5.81, 7.79, 3.91], [9.47, 7.93, 5.8], [5.66, 1.51, 1.87], [7.42, 0.27, 0.27], [6.23, 5.44, 0.51], [4.38, 3.7, 3.11], [8.77, 5.38, 7.56], [3.3, 7.92, 0.1], [8.07, 8.99, 4.04], [10.32, 9.87, 7.74], [9.14, 7.69, 8.52], [8.37, 1.14, 4.63], [6.05, 4.7, 7.89], [6.62, 2.76, 4.03], [3.49, 4.35, 7.61], [1.24, 6.69, 4.87], [4.31, 1.59, 4.42], [1.67, 6.44, 2.29], [3.51, 0.1, 0.84], [8.13, 2.32, 2.07], [6.26, 9.35, 2.02], [3.2, 2.49, 1.21], [4.93, 6.42, 6.52], [5.21, 9.47, 10.02], [0.8, 7.46, 7.21], [6.55, 1.8, 6.22], [0.07, 5.88, 9.09], [2.58, 6.16, 8.83], [3.75, 8.34, 2.47], [3.66, 8.3, 7.87], [5.04, 2.47, 8.11], [3.99, 5.69, 1.44], [0.66, 1.8, 7.9], [7.68, 7.01, 1.92], [2.69, 4.39, 5.01], [9.28, 3.28, 5.96], [8.6, 4.45, 3.27], [9.69, 9.5, 10.2], [0.86, 2.54, 0.01], [9.3, 1.21, 9.47], [6.18, 10.56, 4.46], [7.24, 7.1, 6.21], [0.5, 4.59, 3.85], [0.58, 0.96, 5.52], [7.48, 9.88, 6.49], [2.17, 4.62, 0.23], [2.39, 10.38, 3.4], [7.28, 4.68, 5.58], [10.04, 7.28, 3.2], [10.52, 4.94, 1.33], [8.87, 1.2, 7.09], [6.2, 8.61, 8.09], [1.08, 0.27, 9.92], [6.14, 5.36, 3.45], [2.93, 2.08, 9.27], [3.29, 8.49, 5.39], [2.06, 10.32, 7.53], [9.65, 5.65, 5.36], [2.05, 2.27, 3.65], [7.0, 2.97, 10.27], [9.7, 3.54, 8.88], [6.59, 0.77, 8.57]], "Ga": [[4.96, 3.73, 5.69], [3.85, 6.27, 3.93], [10.12, 2.39, 3.44], [8.5, 5.45, 10.31], [4.48, 4.19, 9.93]], "P": [[3.01, 9.79, 9.48], [1.5, 0.9, 1.69], [1.42, 6.73, 0.15], [7.77, 0.3, 2.61], [9.53, 10.13, 5.54], [7.97, 6.6, 4.14], [8.09, 9.85, 8.74], [7.05, 6.6, 8.48], [5.09, 1.34, 10.24], [2.77, 0.22, 5.47], [2.67, 6.27, 6.52], [9.34, 3.0, 0.49], [2.21, 4.2, 2.43], [1.49, 3.88, 8.82], [0.93, 3.1, 5.59], [7.63, 2.97, 7.98], [1.65, 8.35, 3.43], [4.48, 10.48, 2.89], [5.43, 7.52, 1.05], [5.51, 8.74, 5.95], [6.45, 3.68, 1.87]]}}, "density": {"method": "The volume that VASP's r²SCAN gave after the learned potential's quench.", "known_error": "Against 31 measured amorphous metals it was 3% high on average, and its root-mean-square error in a change was 9%.", "g_per_cm3": 7.12}}